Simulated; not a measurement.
{"formula": "La6RhO12", "space_group": "R-3", "property": "orbital make-up of the electronic states", "method": {"name": "r²SCAN, with Löwdin's projections of the states", "program": "our DFT code", "known_error": "In our tests on 61 crystals, our DFT code and VASP agreed within 0.05 eV on a centre and 1 point on a share nine times in ten, but another choice of orbitals often changes a share by 10 to 60% of itself, and typically moves a centre by 0.1 eV, or by 0.3 for an early metal's d and 0.7 for a metal's p."}, "notes": ["Our DFT code projects the states on free atoms' orbitals, made orthogonal by Löwdin's method, and our own script averages over energy, so counts and shares are approximate.", "A shell's centre is the mean energy of the middle 80% of its filled states, over all its element's atoms, and its marks are the means around their 10% and 90% points. Its count includes its share of the bonds, so a formally empty shell has one too.", "What a shell has below the lowest energy that is counted, as in the 2s bands of N, O and F, is left out, so its count can be short.", "Energies are from the valence-band top, and states are counted down to −12 eV. A shell may have gaps between its marks, so its centre is a mean and needn't be a level. Weight in a distant band can pull a mark far out, and the centre too.", "The shares of the highest filled and the lowest empty state are means over any states that are degenerate with them. Those within 0.3 eV can differ, since a flatter band nearby can outweigh that state.", "The rest of the states lies in shells that aren't named, such as most elements' outer s, or in no orbital, as between the atoms. Most metals' empty p shells aren't projected on, so their neighbours' counts and shares take in part of that weight.", "The d shell of La is wide enough to take in part of the neighbours' states, so its weight in the filled states can be too high.", "The f shell of La is empty in the free atom, so its count is mixed in from other states, and its weight in the filled states depends much on the projection.", "The remaining notes are on the crystal's structure and ground state.", "r²SCAN can choose the wrong magnetic order, or give one to a crystal that really has none."], "caution": "The crystal's structure or ground state is in some doubt; see the notes after the results.", "values": {"filled_shells": {"La 5d": {"electrons_per_atom": 1.1, "centre_eV": -1.85, "lower_mark_eV": -3.2, "upper_mark_eV": -0.7}, "La 4f": {"electrons_per_atom": 0.2, "centre_eV": -0.93, "lower_mark_eV": -2.3, "upper_mark_eV": -0.2}, "Rh 4d": {"electrons_per_atom": 6.5, "centre_eV": -4.44, "lower_mark_eV": -5.4, "upper_mark_eV": -0.9}, "O 2p": {"electrons_per_atom": 4.7, "centre_eV": -1.43, "lower_mark_eV": -3.5, "upper_mark_eV": -0.3}}, "shares_within_0.3_eV_of_the_valence_band_top_percent": {"O 2p": 86, "La 4f": 4, "Rh 4d": 3, "La 5d": 3, "the rest": 5}, "shares_within_0.3_eV_of_the_conduction_band_bottom_percent": {"O 2p": 47, "Rh 4d": 44, "La 5d": 4, "La 4f": 1, "the rest": 3}, "shares_of_the_highest_filled_state_percent": {"O 2p": 90, "La 4f": 4, "La 5d": 2, "the rest": 4}, "shares_of_the_lowest_empty_state_percent": {"Rh 4d": 46, "O 2p": 43, "La 5d": 5, "La 4f": 1, "the rest": 5}, "other_spins_edge_below_the_valence_band_top_eV": 0.03, "other_spins_edge_above_the_conduction_band_bottom_eV": 2.25, "top_and_bottom_have_opposite_spins": false}, "structure": {"cell": {"a": 10.286, "c": 9.934}, "sites": [["La", "18f", 0.0486, 0.2566, 0.6489], ["Rh", "3a", 0, 0, 0], ["O", "18f", 0.0381, 0.2281, 0.4052], ["O", "18f", 0.0428, 0.178, 0.894]], "relaxed_in": "r²SCAN", "starting_structure": "a calculated one from the Alexandria database"}, "ground_state": {"method": "r²SCAN", "program": "our DFT code", "energy_above_hull_meV_per_atom": 45, "magnetic_order": "ferromagnetic", "kind_of_order_is_decided_in_this_method": false}, "notes_on_the_results": {"notes": ["The remaining notes are on the crystal's structure and ground state.", "The magnetic order is undecided, since the lowest states are too close to rank with confidence.", "The gap depends on the order: in r²SCAN and on the same k-points, another state, with opposed spins and no net moment, has a gap that is 0.06 eV wider.", "Without a U, the gap in r²SCAN of a compound with moments on an open d shell can be several times too narrow.", "The ground state leaves out spin–orbit coupling, which is strong on Rh, and can change or remove the moments, and with them the order and any gap."]}, "run_times": {"this_property": ["Our DFT code, r²SCAN single point with density of states (19 atoms, 5×5×5 k-mesh, 9×9×9 k-mesh for the density of states, spin-polarised): 58 s on 16 vCPUs (AMD EPYC)."]}}